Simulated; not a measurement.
{"formula": "CsLuMnSe3", "space_group": "Cmcm", "property": "electric field gradients and quadrupole couplings", "method": {"name": "r²SCAN+rVV10", "program": "dft", "known_error": "In our tests on 74 crystals, none a known magnet or with a U, 83 quadrupole couplings lay typically 10% from the measured ones, but small ones can be far off, and in four salts with nearly degenerate d orbitals Fe's Mössbauer splittings were mostly 1.6 to 3 times too large."}, "notes": ["The gradients are for atoms at rest. Vzz is the tensor's principal value of largest size. A coupling is the size of eQVzz/h, for the isotope's tabulated quadrupole moment Q (Stone, IAEA, INDC(NDS)-0833, 2021). A site's number counts its element's sites in the structure's order.", "Spin–orbit coupling is left out, which can move the gradients at and beside Lu. In our tests it moved some heavy elements' by next to nothing, and Bi's in Bi₂Se₃ by over half.", "The gradients are those of the magnetic state, whose order, uneven filling of the orbitals or slight distortion can give a site a gradient or an asymmetry that the structure's symmetry forbids. Where it makes a site's atoms differ, the largest is given. An NQR line leaves out the hyperfine field of that order, which would split it.", "The remaining notes are on the crystal's structure and ground state.", "Without a U, the gap in r²SCAN+rVV10 of a compound with moments on an open d shell can be several times too narrow.", "r²SCAN+rVV10 can choose the wrong magnetic order, or give one to a crystal that really has none."], "structure": {"cell": {"a": 4.098, "b": 15.82, "c": 10.822}, "sites": [["Cs", "4c", 0, 0.2596, 0.25], ["Lu", "4a", 0, 0, 0], ["Mn", "4c", 0, 0.5409, 0.25], ["Se", "4c", 0, 0.9468, 0.25], ["Se", "8f", 0, 0.3822, 0.551]], "relaxed_in": "r²SCAN+rVV10", "starting_structure": "a calculated one, made by putting other elements into a structure from the Materials Project or the Crystallography Open Database and relaxing it with the learned potential PET-OMat"}, "values": {"sites": {"Cs": {"Vzz_1e21_V_per_m2": 6.74, "asymmetry": 0.27, "isotope": "133Cs", "quadrupole_coupling_size_MHz": 0.559, "highest_NQR_line_MHz": 0.119}, "Lu": {"Vzz_1e21_V_per_m2": 8.13, "asymmetry": 0.35, "isotope": "175Lu", "quadrupole_coupling_size_MHz": 686, "highest_NQR_line_MHz": 145}, "Mn": {"Vzz_1e21_V_per_m2": -3.22, "asymmetry": 0.13, "Vzz_axis": "along c", "isotope": "55Mn", "quadrupole_coupling_size_MHz": 25.7, "highest_NQR_line_MHz": 7.68}, "Se1": {"Vzz_1e21_V_per_m2": 2.93, "asymmetry": 0.62}, "Se2": {"Vzz_1e21_V_per_m2": 4.93, "asymmetry": 0.35}}}, "ground_state": {"method": "r²SCAN+rVV10", "program": "dft", "energy_above_hull_meV_per_atom": 0, "magnetic_order": "antiferromagnetic"}, "notes_on_the_results": {"notes": ["By Löwdin's projections, Mn's d orbitals hold 5.41 electrons, and dxy + dx²−y² − (dxz + dyz)/2 − dz² is −0.03, with z along the axis of Vzz. These counts move charge from anions to cations, so they compare only between sites with like neighbours, and to about 0.03 electron. A positive imbalance makes Vzz more positive, but uneven p orbitals, which aren't counted, often outweigh it."]}, "run_times": {"this_property": ["r²SCAN+rVV10 single point with electric field gradients (24 atoms, 60 k-points, spin-polarised): 73 s on 16 vCPUs (Intel Xeon).", "r²SCAN+rVV10 single point (24 atoms, 60 k-points, spin-polarised): 2.1 min on 16 vCPUs (Intel Xeon).", "Together these used 54 vCPU-minutes."]}}